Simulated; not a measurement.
{"formula": "NbVCSe2", "space_group": "P3m1", "property": "plasma frequency and Fermi velocity", "method": {"name": "r²SCAN+rVV10", "program": "The DFT code and BoltzTraP2 26.3.1", "known_error": "In our tests on 28 metals, its plasma frequencies missed the measured ones by 13% in the median and were mostly too high, most of all in the magnets Fe and FeSn, at 1.7 and 2.6 times the measured."}, "notes": ["BoltzTraP2 interpolated the bands from 680 irreducible k-points. The sums over the Fermi surface are at 300 K, without spin–orbit coupling. The plasma frequency is Drude's, unscreened. All electrons are taken to have one mean free path λ, which isn't calculated. Correlations that make electrons heavier are left out."], "values": {"plasma_frequency_eV": 2.41, "rms_fermi_velocity_1e5_m_per_s": 4.16, "resistivity_times_mean_free_path_1e-16_ohm_m2": 36.9, "lowest_plasma_frequency_eV": 0.66, "highest_plasma_frequency_eV": 2.91, "resistivity_times_mean_free_path_along_best_axis_1e-16_ohm_m2": 25.3, "resistivity_times_mean_free_path_along_worst_axis_1e-16_ohm_m2": 418}, "structure": {"cell": {"a": 3.226, "c": 8.951}, "sites": [["Nb", "1a", 0, 0, 0], ["V", "1b", "1/3", "2/3", 0.2473], ["C", "1c", "2/3", "1/3", 0.1349], ["Se", "1a", 0, 0, 0.4348], ["Se", "1b", "1/3", "2/3", 0.7963]], "relaxed_in": "r²SCAN+rVV10", "starting_structure": "a calculated one from the Open Quantum Materials Database"}, "ground_state": {"method": "r²SCAN+rVV10", "program": "dft", "energy_above_hull_meV_per_atom": 95, "magnetic_order": "none"}, "notes_on_the_results": {"notes": ["The plasma frequency is 2.91 eV in the ab plane and 0.66 along c, with a root mean square of 2.41. On their own k-mesh, these sums have 0.21 states per eV and atom at the Fermi level.", "The resistivity times λ is 25.3 × 10⁻¹⁶ Ω m² in the ab plane and 418 along c, with a harmonic mean of 36.9."]}, "run_times": {"this_property": ["r²SCAN+rVV10 single point with band energies, 2 runs (5 atoms, 576 k-points): 16 s (bands at 100 k-points) and 18 s (bands at 303 k-points) on 4 vCPUs (AMD EPYC).", "r²SCAN+rVV10 single point with band energies, 3 runs (5 atoms, 576 k-points): from 9 s (bands at 320 k-points) to 10 s (bands at 680 k-points) on 16 vCPUs (AMD EPYC), summing to 28 s.", "BoltzTraP2, band interpolation and Boltzmann transport, 3 runs (5 atoms, 2 bands): from 4 s (100 irreducible k-points) to 6 s (680 irreducible k-points) on 4 vCPUs (AMD EPYC), summing to 14 s.", "Together these used 11 vCPU-minutes."]}}